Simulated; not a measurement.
{"formula": "Ag2ScInO4", "space_group": "P-3m1", "property": "point defect", "of": {"defect": "Sc on In's site"}, "method": {"name": "r²SCAN supercell at one k-point, searched from several starting structures in PBEsol, corrected for its size, and set against HSE06's band edges", "program": "VASP 6.6.1, with our DFT code for the band edges and the permittivity, and pydefect 0.10.1 for the correction"}, "notes": ["Charges from +2 to −2 were calculated, in a supercell of 72 atoms whose images lie 9.7 Å apart. There, at one mean-value k-point, away from Γ, VASP relaxed 14 defect structures with PBEsol, and then, with r²SCAN, the best at each charge that the defect held. A relaxation stops, often at its first step in the second functional, once it is predicted to gain under 4 meV more in the first or 8 meV in the second, and that gain is counted. One that runs out of steps may have up to 50 meV left. The size correction (after Kumagai and Oba) uses a static permittivity of 7.9 to 11.8 by axis.", "Where Sc has a partly filled d or f shell, its levels are less sure, since r²SCAN misplaces such a shell.", "An electron that might trap itself beside it wasn't sought. Only the nearest neighbours are listed, so longer bonds may be left out.", "The remaining notes are on the crystal's structure and ground state.", "r²SCAN puts Cu's and Ag's filled d levels too high, so such a compound's gap is typically 0.8 to 1.5 eV too narrow, and can close."], "caution": "Some of these results are doubtful; see the notes after them.", "structure": {"cell": {"a": 3.243, "c": 12.524}, "sites": [["Ag", "2d", "1/3", "2/3", 0.246], ["Sc", "1a", 0, 0, 0], ["In", "1b", 0, 0, 0.5], ["O", "2d", "1/3", "2/3", 0.0805], ["O", "2d", "1/3", "2/3", 0.4126]], "relaxed_in": "r²SCAN", "starting_structure": "a calculated one from the Open Quantum Materials Database"}, "values": {"host_band_gap_eV": 2.18, "stable_charges": [0], "transition_levels": [], "formation_energy_with_fermi_level_at_valence_band_top_eV": {"0": 0.15}, "formation_energy_with_fermi_level_in_mid_gap_eV": 0.15, "growth_for_these_energies": {"chemical_potentials_from_elements_at_0_K_eV": {"Sc": -8.61, "In": -3.59}, "in_equilibrium_with": ["elemental Ag", "solid AgInO₂ from the Materials Project", "solid AgScO₂ from the Materials Project", "solid In₂O₃ from the Materials Project"]}}, "ground_state": {"method": "r²SCAN", "program": "our DFT code", "energy_above_hull_meV_per_atom": 3, "magnetic_order": "none"}, "notes_on_the_results": {"notes": ["Aligned by the mean electrostatic potential, HSE06's valence-band top lies 0.64 eV below r²SCAN's, and its conduction-band bottom 0.29 eV above r²SCAN's, whose gap is 1.26 eV with the supercell's settings. Unless it is said below, a deep level stays put while those edges move, so its depth changes by that edge's shift.", "The defect is neutral at every Fermi level, with no level in the gap.", "At a charge of 0, it has 6 O at 2.13 Å, where In had 6 O at 2.17 Å.", "By these energies the crystal can't form from O₂ at 1000 K and 1 bar (−1.10 eV for O), so, of the growths that its competing phases allow, the one that needs the least of that gas is taken, whether or not it is the best. These energies put the crystal 3 meV per atom above its competing phases of other formulas, which is within the functional's error, so it is taken as level with them, which narrows the chemical potentials' range or fixes them."], "on_the_method": {"known_error": "This sort of defect wasn't checked systematically, but donors' levels deeper than 0.1 eV were 0.4 eV from measured ones on average, and anion vacancies' 0.6 eV; formation energies were 0.5 eV off for Schottky and Frenkel pairs, nearly all in halides, and a like calculation of neutral oxygen vacancies was 0.8 eV off."}}, "run_times": {"this_property": ["Our DFT code, r²SCAN single point (8 atoms, 98 k-points): 7 s on 4 vCPUs (Intel Xeon).", "Our DFT code, HSE06 single point with band energies (8 atoms, 225 k-points, bands at 2 k-points): 63 s on 16 vCPUs (AMD EPYC).", "Our DFT code, r²SCAN single point with band energies (8 atoms, 225 k-points, bands at 4 k-points): 7 s on 4 vCPUs (Intel Xeon).", "Our DFT code, r²SCAN DFPT Γ-point phonons, permittivity and Born charges with their ground state (8 atoms, 225 k-points, further k-points of its own for the field's response): 25 s on 16 vCPUs (AMD EPYC).", "pydefect, finite-size charge corrections, 11 runs: 2 to 3 s each on 4 vCPUs (Intel Xeon), summing to 23 s.", "Its runs, timed or not, include those on the perfect crystal, and any on an element, but not those behind its hull of competing phases."]}}